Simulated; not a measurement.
{"material": "amorphous Zr₃₆Hf₂₆Nb₂₃Y₁₅ oxide", "nominal_atomic_percent": {"Hf": 8.55, "Nb": 7.57, "O": 67.11, "Y": 4.93, "Zr": 11.84}, "how_its_cells_were_made": "The learned potential PET-MAD-S 1.6 cooled 6 melts of about 99 atoms (starting temperature 4200 to 4400 K) at 92 to 290 K/ps, with its pressure corrected to DFT's, to 45% of their starting temperature, and then to 300 K in a few ps. VASP, in r²SCAN+rVV10 without spin, then relaxed each glass's atoms and volume at 0 K. Springs kept the hot anions from pairing. So fast a quench leaves more disorder than a real glass has, and the composition may really crystallise or unmix.", "cell": "Number 2 of 6. One cell's values scatter about the glass's.", "atoms_in_the_cell": {"Hf": 8, "Nb": 8, "O": 66, "Y": 4, "Zr": 12}, "structure": {"method": "A learned potential's quench, last relaxed in r²SCAN+rVV10 by our DFT code.", "cubic_cell_side_angstrom": 10.692, "positions_angstrom": {"Hf": [[5.16, 10.28, 2.39], [9.63, 4.3, 8.39], [8.11, 0.91, 3.6], [4.05, 8.13, 7.41], [4.22, 8.09, 10.67], [4.76, 0.14, 5.59], [7.45, 4.15, 3.57], [9.29, 1.05, 9.06]], "Nb": [[0.28, 0.33, 1.74], [10.46, 3.19, 2.97], [0.13, 8.06, 10.11], [10.23, 8.31, 3.0], [1.84, 5.36, 3.94], [1.84, 2.58, 6.21], [1.52, 5.68, 7.33], [8.88, 9.21, 6.29]], "O": [[0.4, 3.72, 6.87], [9.13, 10.01, 2.56], [1.75, 0.4, 0.59], [3.14, 6.68, 4.44], [10.57, 8.78, 8.41], [8.22, 4.68, 6.81], [3.72, 9.49, 9.04], [7.81, 10.01, 4.97], [5.8, 1.3, 7.03], [4.84, 1.75, 9.49], [5.09, 7.32, 8.91], [1.97, 7.68, 10.16], [10.31, 6.35, 10.66], [0.51, 2.36, 1.38], [3.8, 8.88, 1.84], [10.33, 2.75, 9.64], [5.54, 4.28, 7.4], [8.02, 7.61, 6.8], [5.44, 6.32, 3.38], [9.49, 4.61, 3.97], [4.53, 1.41, 1.65], [2.77, 4.66, 5.96], [8.56, 2.77, 2.44], [0.94, 4.78, 2.29], [2.04, 7.56, 7.25], [9.07, 7.82, 4.52], [0.87, 4.91, 8.99], [1.08, 0.95, 6.18], [2.74, 3.51, 10.52], [9.54, 0.41, 0.33], [8.15, 5.29, 9.43], [0.01, 9.23, 5.81], [6.13, 6.98, 0.51], [3.52, 4.33, 3.43], [1.2, 3.31, 4.34], [5.5, 9.56, 7.11], [5.78, 3.66, 4.84], [5.44, 4.24, 10.4], [5.12, 9.09, 4.38], [7.36, 0.53, 9.8], [0.69, 5.91, 5.36], [8.3, 2.59, 8.17], [8.77, 10.6, 7.48], [1.08, 7.23, 3.16], [0.12, 9.02, 1.03], [10.29, 1.33, 3.5], [9.12, 7.26, 2.05], [3.61, 2.01, 5.46], [5.95, 1.0, 4.06], [2.56, 2.5, 8.06], [3.63, 6.29, 0.87], [5.81, 3.48, 2.36], [0.94, 9.85, 3.14], [5.66, 9.7, 0.16], [7.49, 5.17, 1.79], [7.38, 5.88, 4.73], [3.06, 9.69, 6.18], [0.64, 0.54, 8.73], [7.04, 0.69, 1.86], [3.62, 0.26, 3.7], [6.81, 8.83, 2.42], [5.25, 6.91, 6.24], [8.02, 2.46, 4.95], [3.17, 5.45, 8.39], [8.54, 8.32, 10.26], [10.21, 6.16, 7.47]], "Y": [[6.2, 2.28, 0.5], [6.69, 6.15, 7.94], [1.73, 5.44, 0.25], [2.77, 8.81, 3.82]], "Zr": [[6.95, 2.88, 6.62], [5.3, 5.4, 1.5], [8.15, 6.43, 0.41], [1.24, 9.86, 7.26], [4.64, 5.32, 5.17], [4.12, 3.73, 8.92], [7.83, 9.81, 0.74], [5.49, 0.0, 8.88], [6.69, 7.8, 4.11], [9.29, 5.97, 5.61], [1.51, 2.0, 10.01], [4.36, 2.37, 3.47]]}}, "density": {"method": "The volume that VASP's r²SCAN+rVV10 gave after the learned potential's quench.", "known_error": "It was 4% from the measured density (root mean square) in 45 oxide glasses and dense films.", "g_per_cm3": 6.36}, "thermal_conductivity": {"method": "Calculated by the harmonic theory of Allen and Feldman, in r²SCAN+rVV10 without spin, by our plane-wave PAW DFT code. That relaxed the cell's atoms again at its volume, to 0.003 eV/Å, and found its force constants by perturbation theory, at 500 eV and Γ. They were interpolated to 4×4×4 wavevectors, with the long-ranged forces of the Born charges. A mode's diffusivity sums its couplings to the others by the heat flux, and we gave that sum's delta function a Gaussian's standard deviation of 1.2 meV, which is four spacings of the lower half of the modes. The modes have Bose–Einstein statistics, and the structure is frozen at every temperature. Anharmonicity, the long free paths of sound waves, any electrons' heat and a film's interfaces are left out.", "known_error": "It usually reads low, and it failed its check on films. For about 55 bulk oxide glasses at room temperature, it gave a median 0.8 of the measured value, and 0.65 to 1.1 for eight in ten. About a quarter of those were measured as diffusivities, which we multiplied by our own heat capacities. For 19 oxide and nitride films the median was 0.8 too, but that range was 0.5 to 1.6, and it predicted the changes between one laboratory's films no better than assuming none. In–Zn and In–Ga–Zn oxides read 0.45 to 0.75, and no oxide of Hf or Zr could be checked. Other temperatures are nearly unchecked, and the cold values can be much lower still, as Si₃N₄'s was at 100 K.", "at_300_k_w_per_m_k": 0.926, "along_x_y_and_z_at_300_k_w_per_m_k": [0.874, 1.0, 0.902], "by_temperature_w_per_m_k": {"100 K": 0.431, "150 K": 0.618, "200 K": 0.757, "250 K": 0.855, "300 K": 0.926, "400 K": 1.01, "500 K": 1.06, "600 K": 1.09}}, "dielectric_response": {"method": "Perturbation theory in r²SCAN+rVV10 by our DFT code, on a shifted 2×2×2 mesh, with the ions' part from the harmonic modes at Γ. One soft mode can dominate that part in a cell.", "known_error": "These weren't themselves checked against measurements. In 356 oxide cells both constants were a median 2% above those of a method in VASP, whose static constant erred by about 25% against measured oxides. That one was 1.6 to 1.8 times too high for five of nine films with much La or Zr, and only 0.4 to 0.6 of the four highest measured constants, those of Nb₂O₅, SrTa₂O₆, LaLuO₃ and a bismuth borate.", "electronic_dielectric_constant": 4.7, "static_dielectric_constant": 21.8, "mean_born_charges_e": {"Hf": 5.06, "Nb": 5.76, "O": -2.53, "Y": 4.13, "Zr": 5.31}}, "notes_on_the_results": {"remarks": ["1 of the 6 melts showed Bragg peaks at first, and ended amorphous only when cooled again, faster."]}, "run_times": ["r²SCAN+rVV10 relaxation, perturbation theory with a field and Allen–Feldman sums in our DFT code (98 atoms): 543 s on 16 vCPUs (AMD EPYC)."]}